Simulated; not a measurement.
{"formula": "Ni2PdPt8", "space_group": "C2/m", "property": "orbital make-up of the electronic states", "method": {"name": "r²SCAN, with Löwdin's projections of the states", "program": "our DFT code", "known_error": "In our tests on 61 crystals, our DFT code and VASP agreed within 0.05 eV on a centre and 1 point on a share nine times in ten, but another choice of orbitals often changes a share by 10 to 60% of itself, and typically moves a centre by 0.1 eV, or by 0.3 for an early metal's d and 0.7 for a metal's p."}, "notes": ["Our DFT code projects the states on free atoms' orbitals, made orthogonal by Löwdin's method, and our own script averages over energy, so counts and shares are approximate.", "A shell's centre is the mean energy of the middle 80% of its filled states, over all its element's atoms, and its marks are the means around their 10% and 90% points. Its count includes its share of the bonds, so a formally empty shell has one too.", "Energies are from the Fermi level, and states are counted down to −12 eV. A shell may have gaps between its marks, so its centre is a mean and needn't be a level. Weight in a distant band can pull a mark far out, and the centre too.", "Densities of states are of both spins, and are converged to about 5%, except beside narrow peaks and in dips. Those at the Fermi level are averaged over about 0.1 eV, so beside a steep edge they take in its tail.", "The rest of the states lies in shells that aren't named, such as most elements' outer s, or in no orbital, as between the atoms. Most metals' empty p shells aren't projected on, so their neighbours' counts and shares take in part of that weight.", "These states are calculated without spin–orbit coupling, which would split Pt 5d.", "The remaining notes are on the crystal's structure and ground state.", "r²SCAN can give a metal moments that are too large, or that the real one lacks, and can choose the wrong order."], "structure": {"cell": {"a": 13.977, "b": 3.865, "c": 6.169, "beta": 105.97}, "sites": [["Ni", "4i", 0.2724, 0, 0.3618], ["Pd", "2a", 0, 0, 0], ["Pt", "4i", 0.0981, 0, 0.4608], ["Pt", "4i", 0.1831, 0, 0.9188], ["Pt", "4i", 0.3559, 0, 0.7967], ["Pt", "4i", 0.4518, 0, 0.2731]], "relaxed_in": "r²SCAN", "starting_structure": "a calculated one from the Alexandria database"}, "values": {"filled_shells": {"Ni 3d": {"electrons_per_atom": 8.6, "centre_eV": -2.27, "lower_mark_eV": -4.5, "upper_mark_eV": -0.6}, "Pd 4d": {"electrons_per_atom": 9.2, "centre_eV": -2.85, "lower_mark_eV": -5.6, "upper_mark_eV": -0.7}, "Pt 5d": {"electrons_per_atom": 9.0, "centre_eV": -3.43, "lower_mark_eV": -6.0, "upper_mark_eV": -0.7}}, "states_at_the_fermi_level_per_eV_per_atom": 0.96, "mean_states_per_eV_per_atom_in_ranges_from_the_fermi_level": {"−1.5 to 0 eV": 1.41, "−0.3 to 0 eV": 1.16, "0 to 0.3 eV": 0.88, "0 to 1.5 eV": 0.58}, "shares_at_the_fermi_level_percent": {"Pt 5d": 70, "Ni 3d": 15, "Pd 4d": 8, "the rest": 7}, "states_at_the_fermi_level_per_eV_per_atom_of_its_element": {"Ni 3d": 0.8, "Pd 4d": 0.82, "Pt 5d": 0.92}}, "ground_state": {"method": "r²SCAN", "program": "our DFT code", "energy_above_hull_meV_per_atom": 10, "magnetic_order": "ferromagnetic"}, "notes_on_the_results": {"notes": ["Within 1.5 eV of the Fermi level the density of states, per eV and atom and averaged over about 0.1 eV, is highest (1.56) at −1.35 eV. Within 1.5 eV of the Fermi level it is lowest (0.27) at +1.35 eV."]}, "run_times": {"this_property": ["Our DFT code, r²SCAN single point with density of states (11 atoms, 600 k-points, 3,564-point k-mesh for the density of states, spin-polarised): 3.1 min on 16 vCPUs (AMD EPYC)."]}}